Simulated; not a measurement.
{"formula": "Sr2Ag3Sn", "space_group": "Pmc2_1", "property": "plasma frequency and Fermi velocity", "method": {"name": "r²SCAN", "program": "The DFT code and BoltzTraP2 26.3.1", "known_error": "In our tests on 28 metals, its plasma frequencies missed the measured ones by 13% in the median and were mostly too high, most of all in the magnets Fe and FeSn, at 1.7 and 2.6 times the measured."}, "notes": ["BoltzTraP2 interpolated the bands from 125 irreducible k-points. The sums over the Fermi surface are at 300 K, without spin–orbit coupling. The plasma frequency is Drude's, unscreened. All electrons are taken to have one mean free path λ, which isn't calculated. Correlations that make electrons heavier are left out."], "structure": {"cell": {"a": 4.876, "b": 8.302, "c": 7.883}, "sites": [["Sr", "2a", 0, 0.0503, 0], ["Sr", "2b", 0.5, 0.4588, 0.0071], ["Ag", "2a", 0, 0.3339, 0.7011], ["Ag", "2a", 0, 0.3362, 0.3039], ["Ag", "2b", 0.5, 0.1606, 0.3178], ["Sn", "2b", 0.5, 0.1694, 0.6948]], "relaxed_in": "r²SCAN", "starting_structure": "a calculated one, made by putting other elements into a structure from the Materials Project or the Crystallography Open Database and relaxing it with the learned potential PET-OMat"}, "values": {"plasma_frequency_eV": 2.72, "rms_fermi_velocity_1e5_m_per_s": 3.42, "resistivity_times_mean_free_path_1e-16_ohm_m2": 25.8, "lowest_plasma_frequency_eV": 2.03, "highest_plasma_frequency_eV": 3.22, "resistivity_times_mean_free_path_along_best_axis_1e-16_ohm_m2": 19.5, "resistivity_times_mean_free_path_along_worst_axis_1e-16_ohm_m2": 38.8}, "ground_state": {"method": "r²SCAN", "program": "dft", "energy_above_hull_meV_per_atom": 34, "magnetic_order": "none"}, "notes_on_the_results": {"notes": ["The plasma frequency is 3.22 eV along b, 2.78 along a and 2.03 along c, with a root mean square of 2.72. On their own k-mesh, these sums have 0.65 states per eV and atom at the Fermi level.", "The resistivity times λ is 19.5 × 10⁻¹⁶ Ω m² along b, 25.4 along a and 38.8 along c, with a harmonic mean of 25.8."]}, "run_times": {"this_property": ["r²SCAN single point with band energies, 3 runs (12 atoms, 144 k-points): from 18 s (bands at 52 k-points) to 49 s (bands at 320 k-points) on 16 vCPUs (AMD EPYC), summing to 1.7 min.", "BoltzTraP2, band interpolation and Boltzmann transport, 2 runs (12 atoms, 7 bands): 3 s (52 irreducible k-points) and 3 s (125 irreducible k-points) on 4 vCPUs (Intel Xeon).", "Together these used 27 vCPU-minutes."]}}